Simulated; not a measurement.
{"formula": "Mg2ZnIn2", "space_group": "Amm2", "property": "orbital make-up of the electronic states", "method": {"name": "r²SCAN, with Löwdin's projections of the states", "program": "our DFT code", "known_error": "In our tests on 61 crystals, our DFT code and VASP agreed within 0.05 eV on a centre and 1 point on a share nine times in ten, but another choice of orbitals often changes a share by 10 to 60% of itself, and typically moves a centre by 0.1 eV, or by 0.3 for an early metal's d and 0.7 for a metal's p."}, "notes": ["Our DFT code projects the states on free atoms' orbitals, made orthogonal by Löwdin's method, and our own script averages over energy, so counts and shares are approximate.", "A shell's centre is the mean energy of the middle 80% of its filled states, over all its element's atoms, and its marks are the means around their 10% and 90% points. Its count includes its share of the bonds, so a formally empty shell has one too.", "In our tests against measurement (in arXiv:1505.05245 and arXiv:2007.11150), r²SCAN put the d states of Zn and Cd 1.6 to 3.2 eV too high.", "Energies are from the Fermi level, and states are counted down to −17 eV. A shell may have gaps between its marks, so its centre is a mean and needn't be a level. Weight in a distant band can pull a mark far out, and the centre too.", "Densities of states are of both spins, and are converged to about 5%, except beside narrow peaks and in dips. Those at the Fermi level are averaged over about 0.1 eV, so beside a steep edge they take in its tail.", "These states are calculated without spin–orbit coupling, which would split In 5p."], "caution": "Some of these results are doubtful; see the notes after them.", "structure": {"cell": {"a": 3.193, "b": 4.415, "c": 15.169}, "sites": [["Mg", "2a", 0, 0, 0], ["Mg", "2a", 0, 0, 0.2208], ["Zn", "2b", 0.5, 0, 0.4232], ["In", "2b", 0.5, 0, 0.6093], ["In", "2b", 0.5, 0, 0.8177]], "relaxed_in": "r²SCAN", "starting_structure": "a calculated one from the Alexandria database"}, "values": {"filled_shells": {"Zn 3d": {"electrons_per_atom": 10.0, "centre_eV": -7.7, "lower_mark_eV": -7.9, "upper_mark_eV": -7.5}, "In 5s": {"electrons_per_atom": 1.5, "centre_eV": -5.57, "lower_mark_eV": -8.6, "upper_mark_eV": -1.4}, "In 5p": {"electrons_per_atom": 2.9, "centre_eV": -3.13, "lower_mark_eV": -6.9, "upper_mark_eV": -0.6}}, "states_at_the_fermi_level_per_eV_per_atom": 0.38, "mean_states_per_eV_per_atom_in_ranges_from_the_fermi_level": {"−1.5 to 0 eV": 0.34, "−0.3 to 0 eV": 0.35, "0 to 0.3 eV": 0.37, "0 to 1.5 eV": 0.37}, "shares_at_the_fermi_level_percent": {"In 5p": 49, "In 5s": 10, "the rest": 41}, "states_at_the_fermi_level_per_eV_per_atom_of_its_element": {"Zn 3d": 0.008, "In 5s": 0.093, "In 5p": 0.46}}, "ground_state": {"method": "r²SCAN", "program": "our DFT code", "energy_above_hull_meV_per_atom": 69, "magnetic_order": "none"}, "notes_on_the_results": {"notes": ["Within 1.5 eV of the Fermi level the density of states, per eV and atom and averaged over about 0.1 eV, is highest (0.38) at +1.05 eV. Within 1.5 eV of the Fermi level it is lowest (0.31) at −1.00 eV.", "The rest of the states lies in shells that aren't named, such as most elements' outer s, or in no orbital, as between the atoms. At the Fermi level it is so large that the named shells are a poor description. Most metals' empty p shells aren't projected on, so their neighbours' counts and shares take in part of that weight."]}, "run_times": {"this_property": ["Our DFT code, r²SCAN single point with density of states (5 atoms, 891 k-points, 5,376-point k-mesh for the density of states): 30 s on 16 vCPUs (AMD EPYC)."]}}